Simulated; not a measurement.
{"series": "Ru(0001) | 3 atomic planes of Ta-terminated rock-salt TaN(111) | another conductor", "what_changes": "that conductor, and with it the match of the lattices", "about": "These values are gathered from the members' own records, and the series may have further members that aren't given here. A pair of members is compared in the methods that have both. The methods disagree on it if two put it in opposite orders, each by more than any stated margin, and it's otherwise too close to tell if one is within that margin. Signs are counted likewise. A percentage is null where the mean size is within the margin. Agreement between methods doesn't show that they're right.", "quantities": [{"quantity": "the specific resistance at 300 K, in fΩ m²", "methods_and_checks": [{"for": ["Cu(111)", "Mo(110)", "NiAl(110)", "Rh(111)", "Ru(0001)", "RuAl(110)"], "about": "Landauer transmission at zero bias between perfect leads, by plane-wave DFT, with every method on one structure. The value is 1/G − (1/G₁ + 1/G₂)/2, where G₁ and G₂ are the ballistic conductances of the two leads alone. This method missed its lab check. On sharp joins of 27 pairs of elemental metals, the main method differed from the resistances measured in cold, mostly sputtered multilayers by a factor of 1.8 on average, with 16 too high, and several off by over threefold. A magnet counted by a quarter of the sum of its two spins' resistances. Without the 4 pairs that mix most in those samples the mean factor was 1.6. Where two pairs' measurements differ by over 75%, it ordered them rightly 83% of the time. Through a layer of h-BN it was many orders of magnitude under the one measurement, whose transferred sheet may not have been in clean contact. We found no usable measurement for a conducting liner, a residue or a compound's join."}, {"for": ["Co(0001)"], "about": "Landauer transmission at zero bias between perfect leads, by plane-wave DFT, with every method on one structure. The value is 1/G − (1/G₁ + 1/G₂)/2, where G₁ and G₂ are the ballistic conductances of the two leads alone. In a magnet each spin's resistance is found alone, and the two are combined in parallel. This method missed its lab check. On sharp joins of 27 pairs of elemental metals, the main method differed from the resistances measured in cold, mostly sputtered multilayers by a factor of 1.8 on average, with 16 too high, and several off by over threefold. A magnet counted by a quarter of the sum of its two spins' resistances. Without the 4 pairs that mix most in those samples the mean factor was 1.6. Where two pairs' measurements differ by over 75%, it ordered them rightly 83% of the time. Through a layer of h-BN it was many orders of magnitude under the one measurement, whose transferred sheet may not have been in clean contact. We found no usable measurement for a conducting liner, a residue or a compound's join."}], "members": [{"member": "Cu(111)", "note": "13:9:12 cells of Cu:TaN:Ru, with their closest rows of metal atoms 14° and 30° apart and strains of up to 1.4%. Other forms, in r²SCAN: 1.21 (0.01 J/m² higher). These values are for the TaN's ideal Ta face. The lowest form that we found with N moved out from beneath such a face (1 N at the lower face, where each plane has 9 sites) is 0.02 J/m² higher in r²SCAN (0.5% of that interface's work).", "r²SCAN": 1.21, "PBEsol": 1.22, "LAK": 1.21}, {"member": "Co(0001)"}, {"member": "Mo(110)", "note": "10:9:12 cells of Mo:TaN:Ru, with their closest rows of metal atoms 0° and 29° apart and strains of up to 2.5%. These values are for the TaN's ideal Ta face. The lowest form that we found with N moved out from beneath such a face (1 N at the lower face, where each plane has 9 sites) is 0.04 J/m² higher in r²SCAN (0.7% of that interface's work).", "r²SCAN": 1.68, "PBEsol": 1.62, "LAK": 1.75}, {"member": "NiAl(110)", "note": "21:16:11 cells of Ru:TaN:NiAl, with their closest rows of metal atoms 11° apart and strains of up to 2.9%. These values are for the TaN's ideal Ta face. The lowest form that we found with N moved out from beneath such a face (1 N at the upper face, where each plane has 16 sites) is 0.06 J/m² higher in r²SCAN (1.3% of that interface's work).", "r²SCAN": 1.48, "PBEsol": 1.45, "LAK": 1.51}, {"member": "Rh(111)", "note": "4:3:4 cells of Ru:TaN:Rh, with their closest rows of metal atoms 30° apart and strains of up to 0.3%. These values are for the TaN's ideal Ta face. The lowest form that we found with N moved out from beneath such a face (1 N at the lower face, where each plane has 3 sites) is 0.78 J/m² higher in r²SCAN (13% of that interface's work). So small a repeat can't show whether a smaller share would gain.", "r²SCAN": 0.994, "PBEsol": 0.976, "LAK": 1.02}, {"member": "Ru(0001)", "note": "4:3:4 cells of Ru:TaN:Ru, with their closest rows of metal atoms 30° apart and strains of up to 0.3%. These values are for the TaN's ideal Ta face. The lowest form that we found with N moved out from beneath such a face (1 N at the lower face, where each plane has 3 sites) is 0.80 J/m² higher in r²SCAN (13% of that interface's work). So small a repeat can't show whether a smaller share would gain.", "r²SCAN": 0.914, "PBEsol": 0.889, "LAK": 0.946}, {"member": "RuAl(110)", "note": "21:16:11 cells of Ru:TaN:RuAl, with their closest rows of metal atoms 11° apart and strains of up to 2.7%. Other forms, in r²SCAN: 1.91 (0.00 J/m² higher). These values are for the TaN's ideal Ta face. The lowest form that we found with N moved out from beneath such a face (1 N at the upper face, where each plane has 16 sites) is 0.03 J/m² higher in r²SCAN (0.6% of that interface's work).", "r²SCAN": 1.89, "PBEsol": 1.81, "LAK": 1.98}]}, {"quantity": "the work of adhesion (the least, where several interfaces were parted), in J/m²", "methods_and_checks": ["Plane-wave DFT, at 0 K, with the other methods as single points. Works of adhesion missed our lab check, on 12 similar pairs, nearly all with Cu. Clean cells at 0 K differed from the measurements, most of which were made hot, by 99% of their size on average (10 too high)."], "members": [{"member": "Cu(111)", "note": "13:9:12 cells of Cu:TaN:Ru, with their closest rows of metal atoms 14° and 30° apart and strains of up to 1.4%. These values are for the TaN's ideal Ta face. The lowest form that we found with N moved out from beneath such a face (1 N at the lower face, where each plane has 9 sites) is 0.02 J/m² higher in r²SCAN (0.5% of that interface's work).", "r²SCAN": 4.04, "PBEsol": 4.25, "RPBE": 3.29}, {"member": "Co(0001)"}, {"member": "Mo(110)", "note": "10:9:12 cells of Mo:TaN:Ru, with their closest rows of metal atoms 0° and 29° apart and strains of up to 2.5%. These values are for the TaN's ideal Ta face. The lowest form that we found with N moved out from beneath such a face (1 N at the lower face, where each plane has 9 sites) is 0.04 J/m² higher in r²SCAN (0.7% of that interface's work).", "r²SCAN": 5.81, "PBEsol": 5.97, "RPBE": 5.01}, {"member": "NiAl(110)", "note": "21:16:11 cells of Ru:TaN:NiAl, with their closest rows of metal atoms 11° apart and strains of up to 2.9%. These values are for the TaN's ideal Ta face. The lowest form that we found with N moved out from beneath such a face (1 N at the upper face, where each plane has 16 sites) is 0.06 J/m² higher in r²SCAN (1.3% of that interface's work).", "r²SCAN": 4.17, "PBEsol": 4.29, "RPBE": 3.54}, {"member": "Rh(111)", "note": "4:3:4 cells of Ru:TaN:Rh, with their closest rows of metal atoms 30° apart and strains of up to 0.3%. These values are for the TaN's ideal Ta face. The lowest form that we found with N moved out from beneath such a face (1 N at the lower face, where each plane has 3 sites) is 0.78 J/m² higher in r²SCAN (13% of that interface's work). So small a repeat can't show whether a smaller share would gain.", "r²SCAN": 5.98, "PBEsol": 6.1, "RPBE": 5.16}, {"member": "Ru(0001)", "note": "4:3:4 cells of Ru:TaN:Ru, with their closest rows of metal atoms 30° apart and strains of up to 0.3%. These values are for the TaN's ideal Ta face. The lowest form that we found with N moved out from beneath such a face (1 N at the lower face, where each plane has 3 sites) is 0.80 J/m² higher in r²SCAN (13% of that interface's work). So small a repeat can't show whether a smaller share would gain.", "r²SCAN": 5.99, "PBEsol": 6.11, "RPBE": 5.17}, {"member": "RuAl(110)", "note": "21:16:11 cells of Ru:TaN:RuAl, with their closest rows of metal atoms 11° apart and strains of up to 2.7%. These values are for the TaN's ideal Ta face. The lowest form that we found with N moved out from beneath such a face (1 N at the upper face, where each plane has 16 sites) is 0.03 J/m² higher in r²SCAN (0.6% of that interface's work).", "r²SCAN": 5.1, "PBEsol": 5.21, "RPBE": 4.39}]}]}